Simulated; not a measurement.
{"formula": "EuMn2Sb2", "space_group": "P-3m1", "property": "orbital make-up of the electronic states", "method": {"name": "r²SCAN+rVV10, with Löwdin's projections of the states", "program": "our DFT code", "known_error": "In our tests on 61 crystals, our DFT code and VASP agreed within 0.05 eV on a centre and 1 point on a share nine times in ten, but another choice of orbitals often changes a share by 10 to 60% of itself, and typically moves a centre by 0.1 eV, or by 0.3 for an early metal's d and 0.7 for a metal's p."}, "notes": ["Our DFT code projects the states on free atoms' orbitals, made orthogonal by Löwdin's method, and our own script averages over energy, so counts and shares are approximate.", "A shell's centre is the mean energy of the middle 80% of its filled states, over all its element's atoms, and its marks are the means around their 10% and 90% points. Its count includes its share of the bonds, so a formally empty shell has one too.", "Energies are from the Fermi level, and states are counted down to −12 eV, or −17 for Eu 5d, Sb 5s and Sb 5p. A shell may have gaps between its marks, so its centre is a mean and needn't be a level. Weight in a distant band can pull a mark far out, and the centre too.", "Densities of states are of both spins, and are converged to about 5%, except beside narrow peaks and in dips. Those at the Fermi level are averaged over about 0.1 eV, so beside a steep edge they take in its tail.", "The rest of the states lies in shells that aren't named, such as most elements' outer s, or in no orbital, as between the atoms. Most metals' empty p shells aren't projected on, so their neighbours' counts and shares take in part of that weight.", "The d shell of Eu is wide enough to take in part of the neighbours' states, so its weight in the filled states and at the Fermi level can be too high.", "These states are calculated without spin–orbit coupling, which would split Eu 4f and Sb 5p.", "The remaining notes are on the crystal's structure and ground state.", "r²SCAN can make the volume of a compound of divalent Eu 5% too small.", "r²SCAN+rVV10 can give a metal moments that are too large, or that the real one lacks, and can choose the wrong order.", "r²SCAN's large moments on Mn made several metals' volumes over 5% too large in our tests."], "caution": "The crystal's structure or ground state is in some doubt; see the notes after the results.", "values": {"filled_shells": {"Eu 5d": {"electrons_per_atom": 1.6, "centre_eV": null, "lower_mark_eV": null, "upper_mark_eV": -1.3}, "Eu 4f": {"electrons_per_atom": 6.9, "centre_eV": -0.34, "lower_mark_eV": -0.4, "upper_mark_eV": -0.3}, "Mn 3d": {"electrons_per_atom": 5.4, "centre_eV": -3.95, "lower_mark_eV": -4.8, "upper_mark_eV": -2.1}, "Sb 5s": {"electrons_per_atom": 1.6, "centre_eV": -9.93, "lower_mark_eV": -10.5, "upper_mark_eV": -7.7}, "Sb 5p": {"electrons_per_atom": 4.2, "centre_eV": -3.0, "lower_mark_eV": -4.9, "upper_mark_eV": -1.5}}, "states_at_the_fermi_level_per_eV_per_atom": 0.12, "mean_states_per_eV_per_atom_in_ranges_from_the_fermi_level": {"−1.5 to 0 eV": 1.11, "−0.3 to 0 eV": null, "0 to 0.3 eV": 0.23, "0 to 1.5 eV": 0.97}, "shares_at_the_fermi_level_percent": {"Eu 4f": 35, "Mn 3d": 28, "Eu 5d": 20, "Sb 5p": 10, "the rest": 7}, "states_at_the_fermi_level_per_eV_per_atom_of_its_element": {"Eu 5d": 0.12, "Eu 4f": 0.21, "Mn 3d": 0.082, "Sb 5s": 0.001, "Sb 5p": 0.029}}, "structure": {"cell": {"a": 4.53, "c": 7.508}, "sites": [["Eu", "1a", 0, 0, 0], ["Mn", "2d", "1/3", "2/3", 0.3801], ["Sb", "2d", "1/3", "2/3", 0.741]], "relaxed_in": "r²SCAN+rVV10", "starting_structure": "a measured one from the Crystallography Open Database"}, "ground_state": {"method": "r²SCAN+rVV10", "program": "our DFT code", "energy_above_hull_meV_per_atom": 0, "magnetic_order": "ferrimagnetic", "kind_of_order_is_decided_in_this_method": false}, "notes_on_the_results": {"notes": ["Part of Eu 5d lies far down, among the s bands, which pull its lower mark down to −9.9 eV, and can pull its centre too, which comes out at −3.71 eV, so neither is given as a value.", "No value is given for the mean density of states from −0.3 to 0 eV, since the k-mesh may be too coarse for it.", "Within 1.5 eV of the Fermi level the density of states, per eV and atom and averaged over about 0.1 eV, is highest (6.66) at −0.35 eV. It stays above half of that from −0.42 to −0.23 eV. Within 1.5 eV of the Fermi level it is lowest (0.085) at −0.65 eV.", "The remaining notes are on the crystal's structure and ground state.", "The magnetic order is undecided, since the lowest states are too close to rank with confidence.", "In its magnetic order, a distortion shifts atoms by up to 0.02 Å, which is averaged out in the structure that is given.", "r²SCAN puts europium's filled 4f states too high, which often closes a gap, and then makes its magnetic order unreliable. In that functional the crystal's electrons nearly fill whole bands, so the real one may well be a semiconductor."]}, "run_times": {"this_property": ["Our DFT code, r²SCAN+rVV10 single point with density of states (5 atoms, 405 k-points, 2,601-point k-mesh for the density of states, spin-polarised): 60 s on 16 vCPUs (AMD EPYC)."]}}